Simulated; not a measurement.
{"formula": "Sr7Zr(BO3)6", "space_group": "R-3", "property": "point defect", "of": {"defect": "Sr on Zr's site"}, "method": {"name": "r²SCAN supercell at one k-point, searched from several starting structures in PBEsol, corrected for its size, and set against HSE06's band edges", "program": "VASP 6.6.1, with our DFT code for the band edges and the permittivity, and pydefect 0.10.1 for the correction"}, "notes": ["Charges from +2 to −2 were calculated, in a supercell of 64 atoms whose images lie 9.6 Å apart. There, at one mean-value k-point, away from Γ, VASP relaxed 19 defect structures with PBEsol, and then, with r²SCAN, the best at each charge that the defect held. A relaxation stops, often at its first step in the second functional, once it is predicted to gain under 4 meV more in the first or 8 meV in the second, and that gain is counted. One that runs out of steps may have up to 50 meV left. The size correction (after Kumagai and Oba) uses a static permittivity of 10.5 to 11.0 by axis.", "Only the nearest neighbours are listed, so longer bonds may be left out.", "The remaining notes are on the crystal's structure and ground state.", "The gap in r²SCAN is typically 20 to 30% too narrow, by our tests."], "caution": "Some of these results are doubtful; see the notes after them.", "values": {"stable_charges": null, "transition_levels": null, "formation_energy_with_fermi_level_at_valence_band_top_eV": null, "formation_energy_with_fermi_level_in_mid_gap_eV": null}, "structure": {"cell": {"a": 12.511, "c": 9.448}, "sites": [["Sr", "3a", 0, 0, 0], ["Sr", "18f", 0.0415, 0.4618, 0.3177], ["Zr", "3b", 0, 0, 0.5], ["B", "18f", 0.055, 0.1997, 0.2426], ["O", "18f", 0.0093, 0.7441, 0.7973], ["O", "18f", 0.0423, 0.1575, 0.3837], ["O", "18f", 0.0501, 0.8678, 0.1564]], "relaxed_in": "r²SCAN", "starting_structure": "a calculated one from the Materials Cloud three-dimensional crystals database, as copied in the data set Massive Atomic Diversity"}, "ground_state": {"method": "r²SCAN", "program": "our DFT code", "energy_above_hull_meV_per_atom": 0, "magnetic_order": "none"}, "notes_on_the_results": {"notes": ["The band edges are HSE06's, by our DFT code, 5.9 eV apart. Aligned by the mean electrostatic potential, HSE06's valence-band top lies 0.83 eV below r²SCAN's, and its conduction-band bottom 0.36 eV above r²SCAN's, whose gap is 4.67 eV with the supercell's settings. Unless it is said below, a deep level stays put while those edges move, so its depth changes by that edge's shift.", "The defect's levels aren't settled, since at a charge of +2 a run didn't finish or didn't settle.", "The study goes on without counting those runs of the defect, so none of the numbers below is settled. As the Fermi level rises through the gap, the defect's charge goes from 0 to −1, then −2. (0/−1) isn't settled: at a charge of 0, a further hole may well be held like the one before it, but this method can't show by how much. (−1/−2) lies 2.06 eV above the valence-band top and 3.80 eV below the conduction-band bottom: its hole traps itself on a pair of O that were 2.39 Å apart. That comes from the closed shell's own orbital, counted from the band edge, which avoids the self-interaction that spreads such a carrier. This level moves with that edge, so HSE06's shift is no part of its depth. It isn't known whether the defect can turn positive.", "At a charge of −2, it has 7 O at 2.41 to 2.67 Å, where Zr had 6 O at 2.08 Å, and lies 0.4 Å off the site, and 3 O atoms have moved 0.8 to 1.0 Å off their sites. At a charge of −1 the defect has the trapped hole. It is shared by two O, which close from 2.39 to 2.25 Å and hold 50% and 33% of its orbital.", "Formation energy, not settled: 0.00 eV with the Fermi level in mid-gap (3.58 eV or less at the valence-band top and −5.86 eV at the conduction-band bottom), under the conditions of growth that favour the defect most, with chemical potentials, counted from the elements at 0 K, of −5.73 eV for Sr and −9.14 eV for Zr, in equilibrium with O₂ gas at 1000 K and 1 bar, solid Sr₃(BO₃)₂ from the Materials Project and solid SrB₂O₄ from the Materials Project. Under the conditions that favour it least, it costs 3.33 eV more. Where the energy is below zero, the defect would form until it had moved the Fermi level.", "At a charge of −1 the defect can capture an electron from the conduction-band bottom, which frees 3.80 eV. Its luminescence isn't settled, since its levels aren't, so these numbers are only for information. The atoms then move, by 3.4 amu^½ Å in mass-weighted distance, and give 1.11 eV to phonons, so the emission peaks at 2.70 eV. Of that relaxation, 0.41 eV is the correction for the cell's size, mostly for the ions' polarisation beyond it. The motion and its forces are only those within the cell. By the forces that set off that motion, the phonons' mean energy is 72 meV, and so the Huang–Rhys factor is 15. That makes the band 0.67 eV wide at half its height in the cold, and 0.71 eV at 300 K. The two states' parabolas cross 1.6 eV up, which is the classical barrier to capture without light. Any error in HSE06's gap passes into these energies.", "At a charge of +2 at least one starting structure didn't settle, or rearranged the whole cell, and is left out.", "These further numbers aren't settled. A state at a charge of 0 isn't counted, since this method can't put a further, loosely held hole on the same footing as the trapped first one. If it is counted, then by r²SCAN's own states, at +2, +1, 0, −1 and −2, without the trapped one, (0/−2) lies 0.97 eV above the valence-band top, and the metastable (0/−1) lies 1.14 eV above the valence-band top. A carrier in a wide orbital is counted from its band edge there, and moves with it from r²SCAN to HSE06. The energy of so spread a hole depends on the cell. At its one k-point, the perfect crystal's highest filled level lies 0.04 eV below the valence-band top."], "on_the_method": {"known_error": "This sort of defect wasn't checked systematically, but donors' levels deeper than 0.1 eV were 0.4 eV from measured ones on average, and anion vacancies' 0.6 eV; formation energies were 0.5 eV off for Schottky and Frenkel pairs, nearly all in halides, and a like calculation of neutral oxygen vacancies was 0.8 eV off."}}, "run_times": {"this_property": ["Our DFT code, r²SCAN single point (32 atoms, 3×3×3 k-mesh): 14 s on 4 vCPUs (AMD EPYC).", "Our DFT code, HSE06 single point with band energies (32 atoms, 3×3×3 k-mesh, bands at 1 k-point): 97 s on 16 vCPUs (AMD EPYC).", "Our DFT code, r²SCAN single point with band energies (32 atoms, 54 k-points, bands at 4 k-points): 9 s on 16 vCPUs (AMD EPYC).", "Our DFT code, r²SCAN DFPT Γ-point phonons, permittivity and Born charges with their ground state (32 atoms, 3×3×3 k-mesh, further k-points of its own for the field's response): 60 s on 16 vCPUs (AMD EPYC).", "pydefect, finite-size charge corrections, 27 runs: 1 to 4 s each on 4 vCPUs, summing to 66 s.", "Its runs, timed or not, include those on the perfect crystal, and any on an element, but not those behind its hull of competing phases."]}}